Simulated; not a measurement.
{"formula": "Y6Rh2Ga", "space_group": "Immm", "property": "electric field gradients and quadrupole couplings", "method": {"name": "r²SCAN", "program": "dft", "known_error": "In our tests on 74 crystals, 83 quadrupole couplings of various elements lay typically 10% from the measured ones, and within 25% four times in five, though small ones can be far off."}, "notes": ["The gradients are for atoms at rest. Vzz is the tensor's principal value of largest size. A coupling is the size of eQVzz/h, for the isotope's tabulated quadrupole moment Q (Stone, IAEA, INDC(NDS)-0833, 2021). A site's number counts its element's sites in the structure's order."], "caution": "Some of these results are doubtful; see the notes after them.", "values": {"sites": {"Y1": {"Vzz_1e21_V_per_m2": 5.44, "asymmetry": 0.61}, "Y2": {"Vzz_1e21_V_per_m2": -1.63, "asymmetry": 0.74}, "Y3": {"Vzz_1e21_V_per_m2": -8.61, "asymmetry": 0.1}, "Rh1": {"Vzz_1e21_V_per_m2": 13.6, "asymmetry": 0.13}, "Rh2": {"Vzz_1e21_V_per_m2": -8.34, "asymmetry": 0.96}, "Ga1": {"Vzz_1e21_V_per_m2": -3.03, "asymmetry": 0.57, "Vzz_axis": "along c", "isotope": "69Ga", "quadrupole_coupling_size_MHz": 12.5, "highest_NQR_line_MHz": 6.6}, "Ga2": {"Vzz_1e21_V_per_m2": 2.21, "asymmetry": 0.97, "Vzz_axis": "along b (towards a neighbouring Rh)", "isotope": "69Ga", "quadrupole_coupling_size_MHz": 9.15, "highest_NQR_line_MHz": 5.24}}}, "structure": {"cell": {"a": 9.353, "b": 9.64, "c": 10.166}, "sites": [["Y", "8l", 0, 0.3053, 0.2388], ["Y", "8m", 0.1915, 0, 0.17], ["Y", "8n", 0.2815, 0.3223, 0], ["Rh", "4g", 0, 0.1675, 0], ["Rh", "4i", 0, 0, 0.3701], ["Ga", "2b", 0, 0.5, 0.5], ["Ga", "2d", 0.5, 0, 0.5]], "relaxed_in": "r²SCAN", "starting_structure": "a calculated one from the Alexandria database"}, "ground_state": {"method": "r²SCAN", "program": "dft", "energy_above_hull_meV_per_atom": 21, "magnetic_order": "none"}, "notes_on_the_results": {"notes": ["By Löwdin's projections, Ga1's p orbital along the axis of Vzz holds 0.97 electrons, and the two across it 0.92 each on average; Ga2's p orbital along the axis of Vzz holds 0.83 electrons, and the two across it 0.91 each on average. These counts move charge from anions to cations, so they compare only between sites with like neighbours, and to about 0.03 electron. In our tests an imbalance of under 0.2 electron followed the gradient poorly.", "At Y1, Y2, Y3, Rh1 and Rh2, a coarser mesh of k-points may change the gradient by up to a quarter, or by 0.04 × 10²¹ V/m² where it is small.", "Where the asymmetry is near 1, Vzz's sign and axis say little."]}, "run_times": {"this_property": ["r²SCAN single point with electric field gradients, 2 runs (18 atoms): 14 s (192 k-points) and 61 s (500 k-points) on 16 vCPUs.", "r²SCAN single point (18 atoms, 192 k-points): 30 s on 16 vCPUs (Intel Xeon).", "Together these used 28 vCPU-minutes."]}}